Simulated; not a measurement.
{"formula": "RbSc(SO4)2", "space_group": "P-3m1", "property": "Seebeck coefficient against doping and temperature", "of": {"carriers": "holes"}, "method": {"name": "Boltzmann equation at a constant relaxation time, on HSE06's bands with spin–orbit coupling, as our own script fitted them to its levels and r²SCAN's", "program": "The DFT code and BoltzTraP2 26.3.1", "known_error": "In our only tests with gaps over 1 eV in r²SCAN, on three oxides and TiCoSb, whose gaps reach 2.2 eV, it fell short of all 14 measured coefficients, typically by a third."}, "notes": ["BoltzTraP2 interpolated the bands from 40 k-points that symmetry leaves distinct, and misses further points near the edges by about 3 meV.", "Each mass is that of one parabolic band with as many holes and the same conductivity or Seebeck coefficient.", "The values without an axis are for grains of all orientations side by side.", "While one sign of carrier conducts, the coefficient depends on how the relaxation time changes with energy, and not on its length. The second set of values has scattering in proportion to the density of states, which in doped crystals missed measurements by more, nearly always falling short, and sometimes had the wrong sign.", "Doping only moves the Fermi level in the static crystal's bands, which is crude at 10²¹ per cm³. Phonon drag and polarons are left out, and whether the crystal can be so doped or so heated isn't calculated.", "The remaining notes are on the crystal's structure and ground state.", "The gap in r²SCAN is typically 20 to 30% too narrow, by our tests."], "caution": "Some of these results are doubtful; see the notes after them.", "values": {"net_doping_per_cm3": [1e+18, 1e+19, 1e+20, 1e+21], "seebeck_coefficient_microvolt_per_K": {"300 K": [785, 587, 388, 190], "600 K": [834, 636, 438, 238], "900 K": [864, 665, 467, 268]}, "seebeck_coefficient_with_scattering_by_density_of_states_microvolt_per_K": {"300 K": [759, 561, 363, 170], "600 K": [821, 622, 424, 226], "900 K": [859, 661, 462, 265]}, "seebeck_coefficient_by_axis_microvolt_per_K": {"a": {"300 K": [787, 588, 390, 192], "600 K": [836, 638, 439, 240], "900 K": [866, 667, 469, 270]}, "c": {"300 K": [780, 582, 384, 184], "600 K": [829, 631, 432, 233], "900 K": [858, 660, 461, 262]}}, "conductivity_over_relaxation_time_1e18_per_ohm_m_s": {"300 K": [0.007, 0.07, 0.7, 6.5], "600 K": [0.0048, 0.048, 0.48, 4.5], "900 K": [0.0036, 0.036, 0.36, 3.4]}, "conductivity_over_relaxation_time_by_axis_1e18_per_ohm_m_s": {"a": {"300 K": [0.0076, 0.076, 0.75, 7.1], "600 K": [0.0053, 0.053, 0.52, 5.0], "900 K": [0.004, 0.04, 0.4, 3.8]}, "c": {"300 K": [0.0059, 0.059, 0.58, 5.4], "600 K": [0.0038, 0.038, 0.38, 3.6], "900 K": [0.0028, 0.028, 0.28, 2.7]}}, "fermi_level_below_the_valence_band_top_eV": {"300 K": [-0.18, -0.12, -0.06, 0.0], "600 K": [-0.42, -0.3, -0.18, -0.05], "900 K": [-0.66, -0.48, -0.31, -0.12]}, "conductivity_mass_in_electron_masses": {"300 K": [4.0, 4.0, 4.1, 4.3], "600 K": [5.9, 5.9, 5.9, 6.2], "900 K": [7.9, 7.9, 7.9, 8.2]}, "seebeck_mass_in_electron_masses": {"300 K": [9.6, 9.6, 9.5, 8.8], "600 K": [7.0, 7.0, 7.0, 6.6], "900 K": [5.9, 5.9, 5.8, 5.7]}, "highest_power_factor_over_relaxation_time_1e10_W_per_m_K2_s": {"300 K": 24, "600 K": 26, "900 K": 25}, "doping_at_that_power_factor_per_cm3": {"300 K": 1e+21, "600 K": 1e+21, "900 K": 1e+21}, "seebeck_coefficient_at_that_power_factor_microvolt_per_K": {"300 K": 190, "600 K": 238, "900 K": 268}, "gap_of_these_bands_eV": 6.17}, "structure": {"cell": {"a": 5.261, "c": 7.979}, "sites": [["Rb", "1a", 0, 0, 0], ["Sc", "1b", 0, 0, 0.5], ["S", "2d", "1/3", "2/3", 0.2777], ["O", "2d", "1/3", "2/3", 0.0965], ["O", "6i", 0.1809, 0.8191, 0.343]], "relaxed_in": "r²SCAN", "starting_structure": "a calculated one from the Materials Cloud three-dimensional crystals database, as copied in the data set Massive Atomic Diversity"}, "ground_state": {"method": "r²SCAN", "program": "dft", "energy_above_hull_meV_per_atom": 10, "magnetic_order": "none"}, "notes_on_the_results": {"notes": ["The bands are r²SCAN's, corrected by a fit to HSE06's own levels at 38 k-points. Near the edges the fit misses a point that is left out of it by about 1 meV, on average.", "The bands have a gap of 6.17 eV, against a gap of 4.74 eV in r²SCAN with spin–orbit coupling.", "Within 0.3 eV of their top, the valence bands have maxima at A (one valley), at M (3 valleys), at A (one valley, 0.01 eV lower), at A (one valley, 0.05 eV lower) and further off at other points. Valleys with a barrier of under 15 meV between them count as one.", "The highest power factor is sought among the dopings of 10¹⁷ to 10²¹ per cm³ that give the coefficient the carriers' own sign, and leave the Fermi level within 0.5 eV of the gap. At 300, 600 and 900 K it is still rising at one of those limits.", "The remaining notes are on the crystal's structure and ground state.", "The crystal lies 10 meV per atom above another structure of this formula, one from OQMD in space group P-3."]}, "run_times": {"this_property": ["r²SCAN+SOC single point with band energies, 3 runs (12 atoms, 75 k-points): from 8 s (bands at 7 k-points) to 14 s (bands at 45 k-points) on 16 vCPUs (AMD EPYC), summing to 34 s.", "Gaussian-process model of a hybrid's correction to the bands, 3 runs: 1 to 2 s each on 4 vCPUs (AMD EPYC), summing to 4 s.", "HSE06+SOC single point with band energies, 2 runs (12 atoms, 36 k-points, light settings): 94 s (bands at 13 k-points) and 1.9 min (bands at 18 k-points) on 16 vCPUs (AMD EPYC).", "BoltzTraP2, band interpolation and Boltzmann transport (12 atoms, 9 bands, 40 irreducible k-points): 5 s on 4 vCPUs (AMD EPYC).", "BoltzTraP2, band interpolation and search for valleys (12 atoms, 9 bands, 40 irreducible k-points): 2 s on 4 vCPUs (AMD EPYC).", "Together these used 66 vCPU-minutes."]}}